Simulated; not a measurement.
{"step": "CH3CH2CHCH2* → CH3CH2CHCH* + H*", "face": "PtSi(011)", "about": "Part of a network of reactions for the thermal atomic layer deposition of PtSi on itself. The slab was cut from the crystal at rev-vdW-DF2's lattice (a = 5.657, b = 3.626, c = 5.967 Å), and is 8.2 Å thick, with its lowest 50% of atoms held and Si outermost. In rev-vdW-DF2 it had the lowest surface energy of 37 endings of 9 low-index faces that aren't polar, each in its smallest cell, at chemical potentials midway between those of the film's equilibria with its two neighbouring solids. In rev-vdW-DF2's tests of this slab with Cl, CO and an adatom, a finer k-mesh than the energies' moved an energy of adsorption by up to 0.02 eV (1.4%), and more held layers by 0.11 eV (9.7%), where the percentages are of those energies' mean size.", "method": "Plane-wave PAW DFT in our DFT code. rev-vdW-DF2 made the structures and vibrations, from starts that learned potentials proposed, and r²SCAN+rVV10, optB88-vdW and RPBE are single points on those structures. optB88-vdW is close kin to rev-vdW-DF2, so their agreement shows little, and RPBE has no dispersion, so it binds large fragments too weakly. A star marks what is adsorbed. Each fragment is alone in its cell on a clean face, where a film that grows is crowded and rough. Energies are electronic, with no zero-point energy unless they say so. The slab is Pt48Si48, with its lowest 48 atoms held, in a cell of 1.58 nm² by 25 Å, with a dipole correction. Its k-mesh is 2×2 shifted for structures and 2×2 shifted for energies, which are extrapolated from a Gaussian smearing of 0.2 eV. Each energy had a search for lower electronic states. rev-vdW-DF2's also tested for a magnet, and the other methods have spin only where it found one. Wavenumbers are with the slab held still, so by the reduced mass the stretch of a bond to one of its atoms is too low, by up to about half where that atom is much the lighter. Reactants and products are each at their lowest found, and apart, from runs that aren't among those timed here. Free molecules and solids were relaxed in rev-vdW-DF2 too, in cells and meshes of their own, and each method has one cutoff for them and the slab. Atoms count as bonded within 1.22 times the sum of their covalent radii plus 0.1 Å, and hollows of different stacking aren't told apart.", "search": "The learned potential PET-MAD began 18 scans and 40 guesses with the bonds half made, and refined the lowest, which it also tried at 24 other places. Another learned potential climbed from 32 copies of the lowest tops. DFT tried 4 of the lowest paths, and a lower one may exist. Moves between sites and conformers are taken to be faster than the step. One calculator jumped between all these structures, which is the likely cause of any warning on its trajectory's energy.", "known_errors": ["Against 15 barriers of small molecules on Ru, Rh, Ir and NiAl, derived from measurements (three are those of functionals that match molecular beams, one of them RPBE), the mean absolute error was 0.41 eV (46% of the mean size) in rev-vdW-DF2, 0.50 (55%) in r²SCAN+rVV10, 0.35 (39%) in optB88-vdW and 0.16 (18%) in RPBE. On average rev-vdW-DF2 put the 7 from the gas 0.56 eV (77%) too low, the 5 splittings on the surface 0.29 eV (31%) too low and the 3 recombinations 0.28 eV (22%) too high. In rev-vdW-DF2, 29 differences between them of over 0.2 eV (0.87 on average) were 58% off, and 86% had the right sign. So rev-vdW-DF2 missed our pass mark (0.2 eV and 25%, with differences under 50% off and 85% right in sign). RPBE met it. Trends between faces are barely tested. No measured case had a halogen, a precursor or a large ligand, or was on Mo or a silicide.", "A random 162 steps were searched again on PET-MAD alone, about three times as hard and from another seed. In rev-vdW-DF2 its top was over 0.1 eV lower (about 14% of a typical barrier) in 24, and that much higher in 11. Only 10 of the lower ones were converged saddles that lead to the products, and those were at most 0.5 eV lower.", "As a test of the program alone, VASP made r²SCAN+rVV10 single points on the same structures for 1099 steps of smaller fragments without spin. Its barriers differed from our DFT code's by a mean 0.004 eV (0.6% of their mean size), and by at most 0.03."], "outcome": "The top is a saddle that was converged on DFT's forces, with a negative curvature along its mode. DFT relaxations from its two sides gave the structures before and after it. Those could stop at 0.05 eV/Å, so either may be a shelf and no true minimum.", "top_above_the_reactants_eV": {"rev-vdW-DF2": 1.59, "r²SCAN+rVV10": 1.68, "optB88-vdW": 1.67, "RPBE": 1.72, "range": "0.13 eV, 8% of their mean size (0.09 eV without RPBE)"}, "top_above_the_free_molecule_eV": {"rev-vdW-DF2": -0.24, "r²SCAN+rVV10": -0.48, "optB88-vdW": -0.16, "RPBE": 0.74, "range": "1.22 eV, 301% of their mean size (0.32 eV without RPBE)", "signs": "differ, but only by RPBE's"}, "reaction_energy_eV": {"rev-vdW-DF2": 0.3, "r²SCAN+rVV10": 0.27, "optB88-vdW": 0.25, "RPBE": 0.03, "range": "0.27 eV, 127% of their mean size (0.05 eV without RPBE)", "signs": "too near zero to tell"}, "rates": {"about": "By transition-state theory, at kT/h over the highest in free energy of the top and the two sides, with no tunnelling, diffusion or count of equivalent paths. Where two fragments meet, a constant is per site, and is to be multiplied by both coverages. The adsorbate's atoms vibrate harmonically on a rigid slab, with imaginary modes and those under 50 cm⁻¹ raised to that, which understates the entropy of what is loosely bound.", "°C": [200, 300, 400], "forward": {"rev-vdW-DF2_zero_point_change_to_the_top_eV": -0.15, "rev-vdW-DF2_prefactor_over_the_top_at_300_°C_per_s": "8.0e+12", "log10_rate_constant_per_s": {"rev-vdW-DF2": [-2.5, 0.2, 2.2], "r²SCAN+rVV10": [-3.6, -0.6, 1.4], "optB88-vdW": [-3.4, -0.5, 1.5], "RPBE": [-3.9, -0.9, 1.2], "range": [1.4, 1.1, 1.0], "range_without_RPBE": [1.1, 0.8, 0.8]}}, "backward": {"rev-vdW-DF2_zero_point_change_to_the_top_eV": -0.04, "rev-vdW-DF2_prefactor_over_the_top_at_300_°C_per_s": "5.3e+11", "log10_rate_constant_per_s": {"rev-vdW-DF2": [-1.5, 0.8, 2.4], "r²SCAN+rVV10": [-2.9, -0.3, 1.5], "optB88-vdW": [-2.9, -0.4, 1.4], "RPBE": [-5.7, -2.7, -0.6], "range": [4.2, 3.5, 3.0], "range_without_RPBE": [1.4, 1.2, 1.0]}}, "from_the_gas": {"about": "Of an ideal gas that is trapped at every collision, and then either leaves or takes this step, on 15 sites a nm².", "collisions_per_site_and_s_at_10_Pa": [11000.0, 9800.0, 9000.0], "log10_chance_per_collision": {"rev-vdW-DF2": [-2.0, -2.5, -2.8], "r²SCAN+rVV10": [-0.1, -0.5, -1.0], "optB88-vdW": [-2.8, -3.2, -3.4], "RPBE": [-12.4, -11.1, -10.1], "range": [12.3, 10.6, 9.1], "range_without_RPBE": [2.7, 2.7, 2.4]}}}, "in_rev-vdW-DF2": {"apart": {"CH3CH2CHCH2*": "C to 1 Si (×2)", "CH3CH2CHCH*": "C to 1 Si", "H*": "H to 1 Si"}, "along_the_path": {"before": {"eV_against_the_top_on_the_structures_mesh": -1.59, "parting_C1–H3_Å": 1.1, "bonded": "C to 1 Si (×2)"}, "top": {"eV_against_the_top_on_the_structures_mesh": 0.0, "parting_C1–H3_Å": 1.8, "bonded": "C to 1 Pt and 1 Si; H to 1 Pt; C to 1 Si"}, "after": {"eV_against_the_top_on_the_structures_mesh": -0.14, "parting_C1–H3_Å": 2.44, "bonded": "C to 1 Pt and 1 Si; H to 1 Pt; C to 1 Si"}}, "at_the_top": {"bonds_to_the_slab_Å": {"C1–Si(s)": [1.88], "C1–Pt(s)": [2.4], "H3–Pt(s)": [1.65], "C4–Si(s)": [1.96]}, "own_bonds_Å": {"C1–C4": 1.53, "C4–C6": 1.53, "C6–C9": 1.53}, "bader_charge_e": -1.15, "bader_charges_e": {"C1": -0.75, "C4": -0.54, "C6": 0.06, "C9": 0.02}, "work_function_eV": {"clean": 5.07, "with_it": 4.61}, "d_band_centre_of_the_bonded_atoms_when_clean_eV": -3.52, "largest_move_of_a_slab_atom_Å": 0.18, "wavenumbers_cm-1": "652i 61 89 118 182 236 285 399 458 494 554 612 776 866 930 956 974 1030 1057 1072 1162 1231 1262 1308 1365 1428 1442 1444 1866 2908 2911 2926 2947 2986 3011 3019", "structure_Å": "C1 0.00 0.00 1.27; H2 -0.54 0.64 1.98; H3 -1.67 -0.23 0.62; C4 0.21 -1.46 1.69; H5 -0.65 -1.77 2.33; C6 1.52 -1.74 2.43; H7 2.37 -1.43 1.79; H8 1.57 -1.11 3.33; C9 1.67 -3.21 2.80; H10 1.68 -3.86 1.91; H11 2.61 -3.39 3.34; H12 0.84 -3.55 3.45; Pt(s) -1.02 -0.26 -0.89; Si(s) 1.12 0.79 -0.02; Si(s) -0.01 -2.35 -0.04"}}, "notes": ["No barrier was sought between the gas and its adsorbed state."], "run_times": ["a search for a fragment's poses with the learned potential PET-MAD (108 atoms): 519 s on 16 vCPUs (AMD EPYC).", "a search for a step's saddles with the learned potential PET-MAD (108 atoms): 1,699 s on 16 vCPUs (Intel Xeon).", "rev-vdW-DF2 search for a saddle and its ends in our DFT code, with the learned potential PET-MAD choosing the steps, 2 runs (108 atoms): 970 to 1,277 s each on 16 vCPUs (Intel Xeon).", "rev-vdW-DF2 relaxation of a slab in our DFT code (96 atoms): 43 s on 16 vCPUs (AMD EPYC).", "rev-vdW-DF2 single point on a slab in our DFT code, with a search for lower electronic states, 3 runs (96 to 108 atoms): 25 to 1,196 s each on 16 vCPUs (AMD EPYC, Intel Xeon).", "r²SCAN+rVV10 single point on a slab in our DFT code, with a search for lower electronic states, 2 runs (96 to 108 atoms): 137 to 284 s each on 16 vCPUs (AMD EPYC, Intel Xeon).", "optB88-vdW single point on a slab in our DFT code, with a search for lower electronic states, 2 runs (96 to 108 atoms): 42 to 44 s each on 16 vCPUs (AMD EPYC).", "RPBE single point on a slab in our DFT code, with a search for lower electronic states, 2 runs (96 to 108 atoms): 25 to 48 s each on 16 vCPUs (AMD EPYC, Intel Xeon).", "searches for saddles and their ends with a learned potential, and not DFT (108 atoms): 24 s on one shared H100.", "rev-vdW-DF2 force constants of an adsorbate by finite differences in our DFT code, 2 runs (108 atoms): 813 to 1,768 s each on 16 vCPUs (AMD EPYC, Intel Xeon)."]}